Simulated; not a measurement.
{"formula": "SrSnF6", "space_group": "R-3", "property": "relaxed structure and formation energy", "method": {"name": "r²SCAN", "program": "dft", "known_error": "On oxides and halides in our tests, it missed measured formation enthalpies by 0.07 eV per atom and volumes by 1% on average. Its competing phases and elements may have used any of our builds. Put on one zero, their energies agreed within 0.13 meV per atom in nine of ten, but about one magnetic run in fifty ended in another state."}, "notes": ["A learned potential took the relaxation's first steps, and DFT finished it. No distortion of lower symmetry was looked for, except any that an order of spins or orbitals brings, so the crystal may be unstable against one.", "The values with spin–orbit coupling rest on a further run, with no atom moved. All the others leave it out.", "The hull is built from a list of measured and predicted phases of these elements, in the same method. Most of those were relaxed by a learned potential and then loosely by DFT, which in a few left the potential's cell as it was.", "The formation energy is relative to fcc Sr (ferromagnetic in r²SCAN, unlike the real metal; the moments lower that metal by about 8 meV per Sr atom), grey Sn and F₂ molecules.", "The gap of a halide in r²SCAN is typically 25 to 35% too narrow, by our tests."], "structure": {"cell": {"a": 7.15, "c": 7.142}, "sites": [["Sr", "3a", 0, 0, 0], ["Sn", "3b", 0, 0, 0.5], ["F", "18f", 0.0665, 0.2397, 0.674]], "relaxed_in": "r²SCAN", "before_relaxation": {"source": "a calculated one from the Open Quantum Materials Database", "space_group": "R-3", "cell": {"a": 6.959, "c": 7.003}, "sites": [["Sr", "3a", 0, 0, 0], ["Sn", "3b", 0, 0, 0.5], ["F", "18f", 0.0565, 0.2431, 0.6801]]}}, "values": {"formation_energy_eV_per_atom": -3.321, "energy_above_hull_meV_per_atom": 14, "cohesive_energy_eV_per_atom": 4.61, "band_gap_eV": 6.17, "gap_is_direct": false, "least_direct_gap_eV": 6.19, "density_g_per_cm3": 5.05, "volume_Å3_per_atom": 13.17, "magnetic_order": "none", "formation_energy_with_spin_orbit_eV_per_atom": -3.318, "band_gap_with_spin_orbit_eV": 6.17, "least_direct_gap_with_spin_orbit_eV": 6.2, "dimensions_of_bonding": 3, "is_polar": false, "nearest_neighbours_Å": {"Sn–F": 1.97, "Sr–F": 2.67}, "neighbours": {"Sr": "12 F (6 at 2.67 and 6 at 2.79 Å) [SrF₁₂ cuboctahedron]", "Sn": "6 F at 1.97 Å [SnF₆ octahedron, angles 85 to 95°]", "F": "1 Sn at 1.97 Å and 2 Sr at 2.67 and 2.79 Å"}, "shortest_distances_of_other_pairs_Å": {"Sr–Sn": 3.57}, "lowest_mixture_of_other_formulas": [{"formula": "Sr2SnF8", "space_group": "C2/m", "share_of_atoms": 0.688, "formation_energy_eV_per_atom": -3.574, "structure_is_from": "Alexandria"}, {"formula": "SnF4", "space_group": "I4/mmm", "share_of_atoms": 0.312, "formation_energy_eV_per_atom": -2.623, "structure_is_from": "the Materials Project"}], "energy_above_that_mixture_meV_per_atom": -45}, "notes_on_the_results": {"notes": ["Through its 12 F, Sr shares faces with 2 Sn, edges with 6 Sr, and corners with 6 Sn. Through its 6 F, Sn shares faces with 2 Sr, and corners with 6 Sr.", "The crystal lies 14 meV per atom above another structure of this formula, one from our own calculations in space group P4_2/m. That structure has a formation energy of −3.335 eV per atom and 14.6 Å³ per atom, and is listed with 16 atoms in its primitive cell. On its own mesh of k-points, that structure's gap is 6.2 eV in r²SCAN.", "No moments survive from a start with parallel spins.", "The band gap is indirect, from a point near k = (0.32, 0.15, 0.43) to Γ. The least direct gap lies at Γ. Here k is in the reciprocal axes of the conventional cell."]}, "run_times": {"relaxation_and_ground_state": ["The learned potential PET-MAD, first guess at the structure, which DFT may not use (8 atoms): 11 s on 4 vCPUs (Intel Xeon).", "r²SCAN single point, 3 runs (8 atoms): from 5 s (4×4×4 k-mesh) to 10 s (432 k-points) on 4 vCPUs (Intel Xeon), summing to 24 s.", "r²SCAN relaxation (8 atoms, 100 k-points, 6 steps): 10 s on 4 vCPUs (Intel Xeon).", "r²SCAN single point with band energies, 2 runs (8 atoms, 100 k-points): 6 s (bands at 33 k-points) and 12 s (bands at 109 k-points) on 4 vCPUs (Intel Xeon).", "r²SCAN+SOC single point with band energies (8 atoms, 4×4×4 k-mesh, bands at 12 k-points): 11 s on 4 vCPUs (Intel Xeon).", "Together these used 4.9 vCPU-minutes."]}}